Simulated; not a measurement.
{"formula": "RbAmO2(CO3)", "space_group": "P6_3/mmc", "property": "magnetic ordering temperature, exchange couplings and magnons", "method": {"name": "r²SCAN fit to collinear orders' energies, with a classical Monte Carlo", "program": "The DFT code and UppASD 6.0.2", "known_error": "Our tests had too few crystals with such spins to give its error."}, "notes": ["These values belong to the calculated collinear order, which may well not be the real one, and another order would have others.", "The couplings are from the energies of collinear orders, with the relaxed crystal held. 9 runs were made, in cells of up to 32 atoms. The k-meshes have 48 to 72 points. The order's distortion, which is averaged out of the structure, is left out of these runs too. It lowers the calculated order, so the model can understate that order's stability and its ordering temperature.", "The Curie–Weiss temperature is much rougher than an ordering temperature, and can have the wrong sign where couplings compete.", "With the same couplings, quantum spins S would have mean-field and Curie–Weiss temperatures (S + 1)/S times as large as these classical ones.", "The remaining notes are on the crystal's structure and ground state.", "Nearly all the compounds of Am from which the hull is built are copies of like elements' compounds, so a missing competing phase is likelier than usual.", "A partly filled 5f shell has several states in r²SCAN, and a calculation can end in one that is up to 0.1 eV per atom above the lowest, with another gap and another ranking of the magnetic orders. In our tests against measurement, r²SCAN bound trivalent americium too weakly, by about 0.8 eV for each Am atom, and tetravalent by 0.4. So it can make americium divalent where it really isn't.", "r²SCAN puts the filled 5f levels of americium too high and the empty ones too low, so the real gap may be much wider than r²SCAN's, as it was by 1.5 to 2 eV in our tests of three dioxides.", "r²SCAN can choose the wrong magnetic order, or give one to a crystal that really has none."], "caution": "Some of these results are doubtful; see the notes after them.", "values": {"neel_temperature_K": null}, "structure": {"cell": {"a": 5.148, "c": 10.5}, "sites": [["Rb", "2a", 0, 0, 0], ["Am", "2c", "1/3", "2/3", 0.25], ["C", "2d", "1/3", "2/3", 0.75], ["O", "4f", "1/3", "2/3", 0.0787], ["O", "6h", 0.8108, 0.6216, 0.25]], "relaxed_in": "r²SCAN", "starting_structure": "a measured one from the Crystallography Open Database"}, "ground_state": {"method": "r²SCAN", "program": "dft", "energy_above_hull_meV_per_atom": 10, "magnetic_order": "antiferromagnetic", "kind_of_order_is_decided_in_this_method": false}, "notes_on_the_results": {"notes": ["Because of the f moments of Am, none of the figures below is given as a value.", "They are fitted to E = −Σ J e·e over pairs of unit vectors, so a positive J favours parallel spins. There are 3 couplings, out to 7.9 Å, which take in those of longer bonds. Of the couplings, 2 are too small to tell from none, and taken as none. The fit misses the energies by 0.49 meV per spin, where those energies span 8.3 meV per spin. So large a misfit could hide weak couplings that matter, so the results are rough. The spins are Am 4.0 μB, by the orders' net moments. Spin–orbit coupling is left out, and the functional describes the f moments of Am badly, so what follows may be far from the truth.", "The chief couplings in meV, each with the first atom's number of such neighbours: Am–Am +1.89 (6 at 5.15 Å).", "All of one atom's couplings add up to: Am +11.4 meV.", "In the model this order is stable against every small turn, so no spiral, canting or other order lies lower.", "In a classical Monte Carlo (UppASD) it orders at 21 K, against 44 K in mean field. In one direction its order has next to no stiffness, since its layers or chains are hardly coupled or since couplings cancel, and a lone layer or chain of such spins never quite orders. So the Monte Carlo's figure is only an estimate: the temperature at which the order spreads across the finite sample that was simulated, or across one of its layers. Whether and where the real crystal orders would depend on its anisotropy and on quantum fluctuations, which are left out. The Curie–Weiss temperature is +44 K.", "Magnons, by UppASD's linear spin-wave theory without anisotropy: their band is 8.5 meV wide, and a softer mode lies below the long waves, so no speed is given for them.", "The remaining notes are on the crystal's structure and ground state.", "The ground state's moments on americium are the spins alone, without the orbital moments that spin–orbit coupling brings. The real moments on americium, and their order, may be quite different, or they may vanish.", "The magnetic order is undecided, since the lowest states are too close to rank with confidence.", "The pattern of the opposed spins is in doubt, since the order that was lowest in rougher runs seems to lack a change of structure by which the ground state gained. The gap depends on the order: in r²SCAN and on the same k-points, another state, with a net moment of 4.0 μB per formula unit, has a gap that is 0.11 eV narrower.", "A distortion to a lower symmetry strains the crystal by up to 0.8% and shifts atoms by up to 0.03 Å, which is averaged out in the structure that is given."]}, "run_times": {"this_property": ["r²SCAN single point, 9 runs (32 atoms, spin-polarised): from 24 s (72 k-points) to 5.7 min (54 k-points) on 16 vCPUs (AMD EPYC), summing to 14 min.", "UppASD, classical Heisenberg Monte Carlo temperature scan with the model's ground state and spin waves (4 spins and 12 couplings per cell, supercells of some thousands of spins): 33 s on 16 vCPUs (AMD EPYC).", "Together these used 4.0 vCPU-hours."]}}